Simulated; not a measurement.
{"formula": "Si3C", "space_group": "P-4m2", "property": "Seebeck coefficient against doping and temperature", "of": {"carriers": "holes"}, "method": {"name": "Boltzmann equation at a constant relaxation time, on HSE06's bands with spin–orbit coupling, as our own script fitted them to its levels and r²SCAN's", "program": "The DFT code and BoltzTraP2 26.3.1", "known_error": "In our tests on five undoped semimetals at 300 K, it had the wrong sign in two, and missed the measured coefficients by 8 to 79 μV/K, while it gave another, Fe₂VAl, a false gap of about 1 eV. In later tests with the DFT code on ScAs and WSi₂, whose bands overlap by over 1 eV, it had the right signs, and missed their small coefficients by up to 7 μV/K. Our only test on a doped crystal whose bands overlap by over 0.1 eV in r²SCAN was Cu₃SbSe₄, which is really a semiconductor, and there it missed measured coefficients by up to 370 μV/K."}, "notes": ["BoltzTraP2 interpolated the bands from 704 k-points that symmetry leaves distinct, and misses further points near the edges by about 2 meV.", "Each mass is that of one parabolic band with as many holes and the same conductivity or Seebeck coefficient. Those are of the holes alone, and count the undoped crystal's own among them.", "The values without an axis are for grains of all orientations side by side.", "While one sign of carrier conducts, the coefficient depends on how the relaxation time changes with energy, and not on its length. The second set of values has scattering in proportion to the density of states, which in doped crystals missed measurements by more, nearly always falling short, and sometimes had the wrong sign. Among undoped semimetals it had the measured sign in CoSi, NbP, NbAs, TaAs and ScAs, but on r²SCAN's bands not in Fe₂VAl.", "Doping only moves the Fermi level in the static crystal's bands, which is crude at 10²¹ per cm³. Phonon drag and polarons are left out, and whether the crystal can be so doped or so heated isn't calculated."], "caution": "Some of these results are doubtful; see the notes after them.", "structure": {"cell": {"a": 3.429, "c": 5}, "sites": [["Si", "1a", 0, 0, 0], ["Si", "2g", 0, 0.5, 0.297], ["C", "1c", 0.5, 0.5, 0.5]], "relaxed_in": "r²SCAN", "starting_structure": "an ordered model of a disordered alloy, made by putting other elements into a structure from the Materials Project or the Crystallography Open Database and relaxing it with the learned potential PET-OMat"}, "values": {"net_doping_per_cm3": [1e+18, 1e+19, 1e+20, 1e+21], "seebeck_coefficient_microvolt_per_K": {"300 K": [34, 37, 59, 52], "600 K": [65, 69, 99, 98], "900 K": [83, 86, 114, 128]}, "seebeck_coefficient_with_scattering_by_density_of_states_microvolt_per_K": {"300 K": [11, 14, 27, 8], "600 K": [-17, -15, 10, 33], "900 K": [-35, -33, -15, 49]}, "seebeck_coefficient_by_axis_microvolt_per_K": {"a": {"300 K": [43, 46, 62, 54], "600 K": [79, 83, 109, 102], "900 K": [102, 105, 131, 133]}, "c": {"300 K": [-5, -1, 41, 34], "600 K": [5, 10, 48, 65], "900 K": [0, 3, 33, 82]}}, "conductivity_over_relaxation_time_1e18_per_ohm_m_s": {"300 K": [14, 15, 19, 110], "600 K": [20, 20, 24, 100], "900 K": [28, 28, 31, 100]}, "conductivity_over_relaxation_time_by_axis_1e18_per_ohm_m_s": {"a": {"300 K": [18, 18, 24, 140], "600 K": [24, 24, 30, 140], "900 K": [34, 34, 39, 140]}, "c": {"300 K": [8.0, 8.0, 8.8, 41], "600 K": [11, 11, 12, 38], "900 K": [16, 16, 16, 34]}}, "undoped_seebeck_coefficient_microvolt_per_K": {"300 K": 34, "600 K": 65, "900 K": 82}, "undoped_seebeck_coefficient_with_scattering_by_density_of_states_microvolt_per_K": {"300 K": 11, "600 K": -18, "900 K": -35}, "undoped_seebeck_coefficient_by_axis_microvolt_per_K": {"a": {"300 K": 43, "600 K": 79, "900 K": 102}, "c": {"300 K": -6, "600 K": 5, "900 K": 0}}, "undoped_conductivity_over_relaxation_time_1e18_per_ohm_m_s": {"300 K": 14, "600 K": 20, "900 K": 28}, "undoped_conductivity_over_relaxation_time_by_axis_1e18_per_ohm_m_s": {"a": {"300 K": 18, "600 K": 24, "900 K": 33}, "c": {"300 K": 8.0, "600 K": 11, "900 K": 16}}, "undoped_carriers_of_each_sign_per_cm3": {"300 K": 5.7e+19, "600 K": 9.5e+19, "900 K": 1.4e+20}, "fermi_level_below_the_valence_band_top_eV": {"300 K": [0.07, 0.07, 0.11, 0.31], "600 K": [0.06, 0.06, 0.1, 0.29], "900 K": [0.04, 0.04, 0.08, 0.27]}, "conductivity_mass_in_electron_masses": {"300 K": [0.2, 0.2, 0.22, 0.27], "600 K": [0.24, 0.24, 0.24, 0.27], "900 K": [0.26, 0.26, 0.26, 0.28]}, "seebeck_mass_in_electron_masses": {"300 K": [0.86, 0.86, 0.89, 1.7], "600 K": [1.1, 1.1, 1.2, 1.8], "900 K": [1.4, 1.4, 1.4, 1.7]}, "highest_power_factor_over_relaxation_time_1e10_W_per_m_K2_s": {"300 K": 28, "600 K": 98, "900 K": 170}, "doping_at_that_power_factor_per_cm3": {"300 K": 1e+21, "600 K": 1e+21, "900 K": 1e+21}, "seebeck_coefficient_at_that_power_factor_microvolt_per_K": {"300 K": 52, "600 K": 98, "900 K": 128}, "with_a_coefficient_of_at_least_100_microvolt_per_K": {"highest_power_factor_over_relaxation_time_1e10_W_per_m_K2_s": {"600 K": 96}, "doping_at_that_power_factor_per_cm3": {"600 K": 9e+20}, "seebeck_coefficient_at_that_power_factor_microvolt_per_K": {"600 K": 100}}, "overlap_of_these_bands_eV": 0.15}, "ground_state": {"method": "r²SCAN", "program": "dft", "energy_above_hull_meV_per_atom": 412, "magnetic_order": "none"}, "notes_on_the_results": {"notes": ["The bands are r²SCAN's, corrected by a fit to HSE06's own levels at 108 k-points. Near the edges the fit misses a point that is left out of it by about 26 meV, on average.", "The bands have an overlap of 0.15 eV, against an overlap of 0.35 eV in r²SCAN with spin–orbit coupling. A narrow gap or an overlap can change much with the method, and these results with it.", "Within 0.3 eV of their top, the valence bands have maxima at Γ (one valley), at a point near k = (0.14, 0, 0) (4 valleys, 0.02 eV lower) and at R (2 valleys, 0.27 eV lower). Here k is in the reciprocal axes of the conventional cell. Near the valence band's top the fit misses one of HSE06's own levels by 53 meV, so a valley there may be only the fit's, and the holes' masses and coefficients may be well off. Near the conduction band's bottom the fit misses one of HSE06's own levels by 34 meV. Valleys with a barrier of under 15 meV between them count as one.", "If the real crystal has a gap, even HSE06 may leave it too narrow or closed, since the structure was relaxed without one, which can move the bonds that set it.", "The undoped crystal's own electrons and holes change the coefficient by 10 μV/K or more up to 10²⁰ per cm³ at 300 K, up to 10²⁰ at 600 K and up to 10²⁰ at 900 K, and the second set's often at heavier doping and lower temperature too. Those values hang on the overlap, and on giving electrons and holes the same relaxation time.", "The undoped values hang on the overlap, and the coefficient above all on the assumption that electrons and holes have the same relaxation time. At 600 and 900 K the two sets disagree even in its sign, so the bands alone don't settle it.", "The highest power factor is sought among the dopings of 10¹⁷ to 10²¹ per cm³ that give the coefficient the carriers' own sign, and leave the Fermi level within 0.5 eV of the overlap. At 300, 600 and 900 K it is still rising at one of those limits. At 300 and 600 K its coefficient is under 100 μV/K in size, so the carriers' own conduction of heat would leave a poor thermoelectric."]}, "run_times": {"this_property": ["r²SCAN+SOC single point with band energies, 5 runs (4 atoms, 864 k-points): from 6 s (bands at 193 k-points) to 10 s (bands at 255 k-points) on 16 vCPUs (AMD EPYC), summing to 40 s.", "r²SCAN+SOC single point with band energies, 2 runs (4 atoms, 864 k-points): 12 s (bands at 20 k-points) and 15 s (bands at 45 k-points) on 4 vCPUs (AMD EPYC).", "Gaussian-process model of a hybrid's correction to the bands, 5 runs: 2 to 3 s each on 4 vCPUs, summing to 12 s.", "HSE06+SOC single point with band energies, 4 runs (4 atoms, 108 k-points, light settings): from 99 s (bands at 20 k-points) to 2.3 min (bands at 28 k-points) on 16 vCPUs (AMD EPYC), summing to 7.5 min.", "BoltzTraP2, band interpolation and Boltzmann transport (4 atoms, 10 bands, 704 irreducible k-points): 53 s on 4 vCPUs (AMD EPYC).", "BoltzTraP2, band interpolation and search for valleys (4 atoms, 10 bands, 704 irreducible k-points): 50 s on 4 vCPUs (AMD EPYC).", "Together these used 2.3 vCPU-hours."]}}